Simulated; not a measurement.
{"step": "HCOOH* → CHOH* + O*", "covered_by": "(EtCp)*, 3 in the cell, or 1.9 a nm²", "abbreviations": {"EtCp": "ethylcyclopentadienyl, C7H9"}, "face": "Ir(111)", "about": "Part of a network of reactions for the thermal atomic layer deposition of Ir on itself. The slab was cut from the crystal at rev-vdW-DF2's lattice (a = 3.859 Å), and is 11.1 Å thick, with its lowest 67% of atoms held. In rev-vdW-DF2's tests of this slab with Cl, CO and an adatom, a finer k-mesh than the energies' moved an energy of adsorption by up to 0.02 eV (1.0%), a wider cell (where the site was the same) by 0.05 eV (2.3%), and more held layers by 0.06 eV (2.9%), where the percentages are of those energies' mean size.", "method": "Plane-wave PAW DFT in our DFT code. rev-vdW-DF2 made the structures and vibrations, from starts that learned potentials proposed, and r²SCAN+rVV10, optB88-vdW and RPBE are single points on those structures. optB88-vdW is close kin to rev-vdW-DF2, so their agreement shows little. RPBE has no dispersion, so it binds large fragments too weakly, to the slab and to each other. A star marks what is adsorbed. Energies are electronic, with no zero-point energy unless they say so. PET-MAD ran with D3 dispersion. The slab is Ir150, with its lowest 100 atoms held, in a cell of 1.61 nm² by 30 Å, with a dipole correction. Its k-mesh is 2×2 shifted for structures and 3×3 shifted for energies, which are extrapolated from a Gaussian smearing of 0.2 eV. Each energy had a search for lower electronic states. rev-vdW-DF2's also tested for a magnet, and the other methods have spin only where it found one. In a bond or a structure the slab's atoms are marked (s) and the layer's (l), and z is from the slab's highest atom under the layer alone. Atoms count as bonded within 1.22 times the sum of their covalent radii plus 0.1 Å, and hollows of different stacking aren't told apart. Wavenumbers are with the slab held still, so by the reduced mass the stretch of a bond to one of its atoms is too low, by up to about half where that atom is much the lighter. The layer is held still too, so the stretch of a heavy atom's bond to one of its light atoms can be several times too low. The layer's copies are spectators, and whatever the equation names is added to them. Every structure has that same count, which stay whole on the slab but are arranged anew, and its energy is taken against the layer alone, as its own search arranged it, which needn't be the lowest way. What is added can squeeze the spectators into the rest of a small cell, which can cost more than on a wide face at this coverage. Only a metal atom that is added, bare or in a complex, may bond to spectators, and not if one of its ligands is their like. Any other bond to one counts as another species, and so as another step. Whether such a layer would form, or last at a process's temperature, isn't tested here. Each reactant and product is at its lowest found, in a cell of its own with the whole layer.", "the_layer_alone_in_rev-vdW-DF2": {"copies_by_their_bonds": {"C to 1 Ir (×5)": 3}}, "search": "The learned potential PET-MAD began 18 scans and 40 guesses with the bonds half made, tried tops in 64 further arrangements of the spectators, and refined the lowest. DFT tried 3 of its lowest paths, and a lower one may exist. Moves between sites, of the spectators too, are taken to be faster than the step.", "known_errors": ["Against 15 barriers of small molecules on Ru, Rh, Ir and NiAl, derived from measurements (three are those of functionals that match molecular beams, one of them RPBE), the mean absolute error was 0.41 eV (46% of the mean size) in rev-vdW-DF2, 0.50 (55%) in r²SCAN+rVV10, 0.35 (39%) in optB88-vdW and 0.16 (18%) in RPBE. On average rev-vdW-DF2 put the 7 from the gas 0.56 eV (77%) too low, the 5 splittings on the surface 0.29 eV (31%) too low and the 3 recombinations 0.28 eV (22%) too high. In rev-vdW-DF2, 29 differences between them of over 0.2 eV (0.87 on average) were 58% off, and 86% had the right sign. So rev-vdW-DF2 missed our pass mark (0.2 eV and 25%, with differences under 50% off and 85% right in sign). RPBE met it. Trends between faces are barely tested. No measured case had a halogen, a precursor or a large ligand, or was on Mo or a silicide.", "That check is of clean faces. Among spectators only two values were checked, water's binding among O on Ru and CO's barrier to burning among O on Rh (with 0.44 of a layer, against the measured 0.5), and the mean absolute error was 0.18 eV (20% of the mean size) in rev-vdW-DF2, 0.33 (37%) in r²SCAN+rVV10, 0.18 (21%) in optB88-vdW and 0.27 (30%) in RPBE. These are too few for a pass.", "A lower arrangement may exist. A fragment that is no step's reactant has seldom had such a start.", "Of 161 random states and tops on covered faces, a search twice as long from another seed found one lower by over 0.1 eV for 29 (18%), by 1.12 eV at most, and only a higher one for 25. It found one for 1 of the 2 that had none.", "In 14 random cases with no spin in the narrower cells, VASP's r²SCAN+rVV10 gave the saddles' heights over their two ends within 0.008 eV of this program's on average (1.0% of their mean size), and 0.04 eV at worst."], "outcome": "The top is a saddle that was converged on DFT's forces, with a negative curvature along its mode. DFT relaxations from its two sides gave the structures before and after it. Those could stop at 0.05 eV/Å, so either may be a shelf and no true minimum.", "top_above_the_reactants_eV": {"covered": {"rev-vdW-DF2": 0.8, "r²SCAN+rVV10": 0.66, "optB88-vdW": 0.87, "RPBE": 1.64, "range": "0.98 eV, 99% of their mean size (0.21 eV without RPBE)"}, "clean": {"rev-vdW-DF2": 0.9, "r²SCAN+rVV10": 0.94, "optB88-vdW": 0.92, "RPBE": 1.16}}, "top_above_the_free_molecule_eV": {"covered": {"rev-vdW-DF2": 0.19, "r²SCAN+rVV10": -0.04, "optB88-vdW": 0.16, "RPBE": 1.57, "range": "1.61 eV, 329% of their mean size (0.23 eV without RPBE)", "signs": "differ"}, "clean": {"rev-vdW-DF2": 0.16, "r²SCAN+rVV10": -0.02, "optB88-vdW": 0.17, "RPBE": 1.1}}, "top_above_the_products_eV": {"covered": {"rev-vdW-DF2": 0.61, "r²SCAN+rVV10": 0.63, "optB88-vdW": 0.63, "RPBE": 0.96, "range": "0.35 eV, 49% of their mean size (0.02 eV without RPBE)"}, "clean": {"rev-vdW-DF2": 0.76, "r²SCAN+rVV10": 0.84, "optB88-vdW": 0.76, "RPBE": 0.84}}, "reaction_energy_eV": {"covered": {"rev-vdW-DF2": 0.19, "r²SCAN+rVV10": 0.03, "optB88-vdW": 0.24, "RPBE": 0.69, "range": "0.66 eV, 230% of their mean size (0.21 eV without RPBE)", "signs": "too near zero to tell"}, "clean": {"rev-vdW-DF2": 0.15, "r²SCAN+rVV10": 0.1, "optB88-vdW": 0.16, "RPBE": 0.32}}, "rise_of_the_top_from_the_clean_face_eV": {"rev-vdW-DF2": 0.02, "r²SCAN+rVV10": -0.01, "optB88-vdW": 0.0, "RPBE": 0.46, "range": "0.47 eV, 384% of their mean size (0.03 eV without RPBE)", "signs": "too near zero to tell"}, "rates": {"about": "By transition-state theory, at kT/h over the highest in free energy of the top and the two sides, with no tunnelling, diffusion or count of equivalent paths. Where two fragments meet, a constant is per site, and is to be multiplied by both coverages. The adsorbate's atoms vibrate harmonically on a rigid slab, with imaginary modes and those under 50 cm⁻¹ raised to that, which understates the entropy of what is loosely bound. They leave out the layer's own vibrations and the entropy of its arrangements.", "°C": [200, 300, 400], "forward": {"rev-vdW-DF2_zero_point_change_to_the_top_eV": -0.03, "rev-vdW-DF2_prefactor_over_the_top_at_300_°C_per_s": "2.4e+10", "log10_rate_constant_per_s": {"rev-vdW-DF2": [2.2, 3.6, 4.6], "r²SCAN+rVV10": [3.7, 4.8, 5.6], "optB88-vdW": [1.5, 3.0, 4.1], "RPBE": [-6.8, -3.8, -1.7], "range": [10.5, 8.6, 7.3], "range_without_RPBE": [2.2, 1.8, 1.5]}}, "backward": {"rev-vdW-DF2_zero_point_change_to_the_top_eV": -0.01, "rev-vdW-DF2_prefactor_over_the_top_at_300_°C_per_s": "1.8e+12", "log10_rate_constant_per_s": {"rev-vdW-DF2": [5.8, 6.9, 7.7], "r²SCAN+rVV10": [5.6, 6.8, 7.6], "optB88-vdW": [5.7, 6.8, 7.6], "RPBE": [2.1, 3.9, 5.1], "range": [3.7, 3.0, 2.6], "range_without_RPBE": [0.2, 0.1, 0.1]}}, "from_the_gas": {"about": "Of an ideal gas that is trapped at every collision, and then either leaves or takes this step, on 15 sites a nm². It assumes a free way to where the path begins, which may be a ready hole in the layer, so the real chance may be orders of magnitude lower.", "collisions_per_site_and_s_at_10_Pa": [12000.0, 11000.0, 10000.0], "log10_chance_per_collision_if_the_way_in_is_free": {"rev-vdW-DF2": [-7.0, -6.6, -6.2], "r²SCAN+rVV10": [-4.6, -4.6, -4.6], "optB88-vdW": [-6.7, -6.3, -6.1], "RPBE": [-21.7, -18.7, -16.6], "range": [17.1, 14.1, 12.0], "range_without_RPBE": [2.4, 2.0, 1.6]}}}, "in_rev-vdW-DF2": {"apart": {"HCOOH*": "no bond to the slab", "CHOH*": "C to 1 Ir", "O*": "O to 3 Ir"}, "along_the_path": {"before": {"eV_against_the_top_on_the_structures_mesh": -0.52, "parting_O1–C2_Å": 1.43, "bonded": "O to 2 Ir; C to 1 Ir"}, "top": {"eV_against_the_top_on_the_structures_mesh": 0.0, "parting_O1–C2_Å": 2.08, "bonded": "O to 2 Ir; C to 1 Ir"}, "after": {"eV_against_the_top_on_the_structures_mesh": -0.52, "parting_O1–C2_Å": 3.04, "bonded": "O to 3 Ir; C to 1 Ir"}}, "at_the_top": {"bonds_to_the_slab_Å": {"O1–Ir(s)": [2.06, 2.09], "C2–Ir(s)": [1.97]}, "own_bonds_Å": {"C2–H3": 1.09, "C2–O4": 1.33, "O4–H5": 1.01}, "bader_charge_e": -0.7, "bader_charges_e": {"O1": -0.8, "C2": 0.6, "H3": 0.06, "O4": -1.09, "H5": 0.52}, "work_function_eV": {"the_layer_alone": 3.85, "with_it": 3.92}, "wavenumbers_cm-1": "315i 149 162 264 327 369 481 586 677 931 1181 1209 1378 2941 3045", "to_the_nearest_spectators_Å": ["H3–H(l) 2.09", "H5–H(l) 2.18", "O1–H(l) 2.62"], "structure_Å": "O1 0.00 0.00 1.36; C2 -0.10 2.03 1.80; H3 0.78 1.86 2.43; O4 -1.17 2.20 2.57; H5 -1.92 2.47 1.95; Ir(s) -1.32 0.12 -0.25; Ir(s) 1.32 0.11 -0.21; Ir(s) -0.03 2.51 -0.11; H(l) 2.75 1.18 2.40; H(l) -3.14 0.73 2.46; H(l) 1.22 -2.14 2.27"}}, "notes": ["HCOOH* is bound differently on the clean face (O to 1 Ir), so the two faces' values are of unlike states.", "Some of the clean face's values are from a cell of another width."], "doubts": ["The barrier to getting through the layer from the gas has no estimate here, and may be what limits this step."], "run_times": ["a search for a fragment's layers with the learned potential PET-MAD (262 atoms): 4,219 s on 16 vCPUs (AMD EPYC).", "anneals by molecular dynamics, and relaxations with a learned potential, and not DFT (198 atoms): 129 s on one shared H100.", "relaxations with a learned potential, and not DFT (198 atoms): 2 s on one shared H100.", "rev-vdW-DF2 relaxation of a slab in our DFT code, 4 runs (198 atoms): 288 to 540 s each on 16 vCPUs (AMD EPYC).", "a run of our DFT code that needed more memory, 2 runs (198 atoms): 354 to 375 s each on 16 vCPUs (AMD EPYC).", "rev-vdW-DF2 single point on a slab in our DFT code, with a search for lower electronic states, 3 runs (198 to 203 atoms): 757 to 1,034 s each on 32 vCPUs (AMD EPYC).", "a search for a fragment's poses with the learned potential PET-MAD (155 atoms): 1,364 s on 16 vCPUs (AMD EPYC).", "a search for a step's saddles with the learned potential PET-MAD, 2 runs (155 to 203 atoms): 1,878 to 4,753 s each on 16 vCPUs (Intel Xeon).", "a search for a fragment's poses among spectators with the learned potential PET-MAD (203 atoms): 879 s on 16 vCPUs (AMD EPYC).", "rev-vdW-DF2 search for a saddle and its ends in our DFT code, with the learned potential PET-MAD choosing the steps (203 atoms): 2,741 s on 16 vCPUs (AMD EPYC).", "r²SCAN+rVV10 single point on a slab in our DFT code, with a search for lower electronic states (198 atoms): 1,107 s on 16 vCPUs (AMD EPYC).", "optB88-vdW single point on a slab in our DFT code, with a search for lower electronic states (198 atoms): 340 s on 16 vCPUs (AMD EPYC).", "RPBE single point on a slab in our DFT code, with a search for lower electronic states (198 atoms): 311 s on 16 vCPUs (AMD EPYC).", "rev-vdW-DF2 single point on a slab in our DFT code, with a search for lower electronic states (198 atoms): 130 s on 16 vCPUs (AMD EPYC).", "r²SCAN+rVV10 single point on a slab in our DFT code, with a search for lower electronic states (203 atoms): 434 s on 32 vCPUs (AMD EPYC).", "optB88-vdW single point on a slab in our DFT code, with a search for lower electronic states (203 atoms): 138 s on 32 vCPUs (AMD EPYC).", "RPBE single point on a slab in our DFT code, with a search for lower electronic states (203 atoms): 123 s on 32 vCPUs (AMD EPYC).", "rev-vdW-DF2 force constants of an adsorbate by finite differences in our DFT code (203 atoms): 2,795 s on 16 vCPUs (Intel Xeon)."]}